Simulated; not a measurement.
{"formula": "LaP2", "space_group": "P2_1/c", "property": "orbital make-up of the electronic states", "method": {"name": "r²SCAN, with Löwdin's projections of the states", "program": "our DFT code", "known_error": "In our tests on 61 crystals, our DFT code and VASP agreed within 0.05 eV on a centre and 1 point on a share nine times in ten, but another choice of orbitals often changes a share by 10 to 60% of itself, and typically moves a centre by 0.1 eV, or by 0.3 for an early metal's d and 0.7 for a metal's p."}, "notes": ["Our DFT code projects the states on free atoms' orbitals, made orthogonal by Löwdin's method, and our own script averages over energy, so counts and shares are approximate.", "A shell's centre is the mean energy of the middle 80% of its filled states, over all its element's atoms, and its marks are the means around their 10% and 90% points. Its count includes its share of the bonds, so a formally empty shell has one too.", "Energies are from the valence-band top, and states are counted down to −12 eV, or −17 for La 5d and P 3p. A shell may have gaps between its marks, so its centre is a mean and needn't be a level. Weight in a distant band can pull a mark far out, and the centre too.", "The shares of the highest filled and the lowest empty state are means over any states that are degenerate with them. Those within 0.3 eV can differ, since a flatter band nearby can outweigh that state.", "The rest of the states lies in shells that aren't named, such as most elements' outer s, or in no orbital, as between the atoms. Most metals' empty p shells aren't projected on, so their neighbours' counts and shares take in part of that weight.", "The d shell of La is wide enough to take in part of the neighbours' states, so its weight in the filled states can be too high.", "The f shell of La is empty in the free atom, so its count is mixed in from other states, and its weight in the filled states depends much on the projection.", "r²SCAN puts the empty f levels of La too low, so their share of the lowest empty states can be too high."], "caution": "The crystal's structure or ground state is in some doubt; see the notes after the results.", "values": {"filled_shells": {"La 5d": {"electrons_per_atom": 2.0, "centre_eV": -3.04, "lower_mark_eV": null, "upper_mark_eV": -0.8}, "La 4f": {"electrons_per_atom": 0.2, "centre_eV": -1.84, "lower_mark_eV": -5.6, "upper_mark_eV": -0.5}, "P 3p": {"electrons_per_atom": 3.6, "centre_eV": -3.0, "lower_mark_eV": -7.4, "upper_mark_eV": -0.9}}, "shares_within_0.3_eV_of_the_valence_band_top_percent": {"P 3p": 67, "La 5d": 17, "La 4f": 10, "the rest": 7}, "shares_within_0.3_eV_of_the_conduction_band_bottom_percent": {"La 5d": 64, "P 3p": 24, "La 4f": 6, "the rest": 7}, "shares_of_the_highest_filled_state_percent": {"P 3p": 67, "La 5d": 14, "La 4f": 12, "the rest": 7}, "shares_of_the_lowest_empty_state_percent": {"La 5d": 68, "P 3p": 21, "La 4f": 4, "the rest": 7}}, "structure": {"cell": {"a": 4.158, "b": 6.688, "c": 10.311, "beta": 105.61}, "sites": [["La", "4e", 0.0815, 0.1833, 0.3596], ["P", "4e", 0.312, 0.6206, 0.4542], ["P", "4e", 0.4689, 0.1661, 0.6623]], "relaxed_in": "r²SCAN", "starting_structure": "a calculated one from the Alexandria database"}, "ground_state": {"method": "r²SCAN", "program": "our DFT code", "energy_above_hull_meV_per_atom": 11, "magnetic_order": "none"}, "notes_on_the_results": {"notes": ["Part of La 5d lies far down, among the s bands, which pull its lower mark down to −9.8 eV, so that isn't given as a value.", "The remaining notes are on the crystal's structure and ground state.", "The crystal lies 11 meV per atom above another structure of this formula, a measured one (COD 1540873) in space group Cc.", "In r²SCAN, a gap as narrow as this crystal's is often half the real one, or less."]}, "run_times": {"this_property": ["Our DFT code, r²SCAN single point with density of states (12 atoms, 105 k-points, 756-point k-mesh for the density of states): 24 s on 16 vCPUs (AMD EPYC)."]}}